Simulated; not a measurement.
{"formula": "RbNbO3", "space_group": "P4mm", "property": "point defect", "of": {"defect": "interstitial O"}, "method": {"name": "HSE06 supercell at one k-point, with the atoms held where r²SCAN left them after a search in PBEsol, and corrected for its size", "program": "VASP 6.6.1, with our DFT code for the band gap and the permittivities, and pydefect 0.10.1 for the correction"}, "notes": ["Charges from 0 to −2 were calculated, in a supercell of 50 atoms whose images lie 10.2 Å apart. There, at one mean-value k-point, away from Γ, VASP relaxed nine defect structures with PBEsol, and then, with r²SCAN, the best at each charge that the defect held. A relaxation stops, often at its first step in the second functional, once it is predicted to gain under 4 meV more in the first or 8 meV in the second, and that gain is counted. One that runs out of steps may have up to 50 meV left. The size correction (after Kumagai and Oba) uses a static permittivity of 6 to 42 by axis.", "Only its likeliest places were calculated, so a lower one may have been missed. Only the nearest neighbours are listed, so longer bonds may be left out.", "In such a compound of Nb, HSE06's gap may be too wide as well as too narrow, and the levels' depths err with it.", "The remaining notes are on the crystal's structure and ground state.", "The measured crystal that matches it was made under high pressure, and may be only metastable at normal pressure.", "A real form can lie above another if it is made at high pressure or temperature. DFT can also misrank two forms, as r²SCAN puts rutile above anatase, and hcp Co above bcc.", "The gap in r²SCAN is typically 20 to 30% too narrow, by our tests."], "caution": "Some of these results are doubtful; see the notes after them.", "structure": {"cell": {"a": 3.837, "c": 5.506}, "sites": [["Rb", "1a", 0, 0, 0], ["Nb", "1b", 0.5, 0.5, 0.5083], ["O", "1b", 0.5, 0.5, 0.1854], ["O", "2c", 0.5, 0, 0.5974]], "relaxed_in": "r²SCAN", "starting_structure": "a measured one from the Crystallography Open Database"}, "values": {"host_band_gap_eV": 3.06, "stable_charges": [0, -2], "further_charges_may_be_stable": true, "transition_levels": [{"charges": "0/-2", "above_valence_band_eV": 2.0, "below_conduction_band_eV": 1.06}]}, "ground_state": {"method": "r²SCAN", "program": "our DFT code", "energy_above_hull_meV_per_atom": 19, "magnetic_order": "none"}, "notes_on_the_results": {"notes": ["VASP then ran HSE06 on three of the defect's structures and on the perfect cell, with the atoms held. Those are the states that were stable in r²SCAN or might become so, and the hybrid hasn't tested any other charge. The valence-band top is the perfect cell's highest level, moved by r²SCAN's step from its k-point to the true top, and the gap of 3.1 eV is HSE06's by our DFT code.", "As the Fermi level rises through the gap, the defect's charge goes from 0 to −2. (0/−2) lies 2.00 eV above the valence-band top and 1.06 eV below the conduction-band bottom. It takes more than one electron at once (negative U), and there the charge −1 lies 0.68 eV higher. No positive state was found to be stable in the gap.", "Counting from the valence-band top, the study from r²SCAN's energies, in the same gap, has (0/−2) at 1.85 eV.", "At a charge of −2, it has 2 Nb at 2.00 Å, 3 O at 2.33 to 2.40 Å and 2 Rb at 2.58 to 2.67 Å. At a charge of 0, it has 1 O at 1.50 Å.", "At a charge of 0, HSE06 leaves a force of 1.1 eV/Å, net of any in the perfect cell, on an atom, so that state might gain up to some tenths of an eV by relaxing.", "No run was made at a positive charge, since the search stops where PBEsol shows no level of the defect's own for more holes, so such a state isn't ruled out. Not every starting structure settled in the search for a distortion that traps a hole at a charge of −2, so a lower state at a charge of −1 may have been missed.", "The remaining notes are on the crystal's structure and ground state.", "The crystal's relaxation moved far from the starting structure.", "Its volume ends 17% larger and its cell's c ends 28% longer than in the measured structure from which it began, which is beyond the usual error.", "The crystal lies 19 meV per atom above another structure of this formula, a measured one (COD 1530739) in space group P-1."], "on_the_method": {"known_error": "This sort of defect wasn't checked systematically, but donors' levels deeper than 0.1 eV were 0.3 eV from measured ones on average, and anion vacancies' 0.5 eV."}}, "run_times": {"this_property": ["Our DFT code, r²SCAN single point (5 atoms, 100 k-points): 6 s on 4 vCPUs (Intel Xeon).", "Our DFT code, HSE06 single point with band energies (5 atoms, 108 k-points, bands at 2 k-points): 11 s on 16 vCPUs (AMD EPYC).", "Our DFT code, r²SCAN single point with band energies (5 atoms, 216 k-points, bands at 4 k-points): 11 s on 4 vCPUs (Intel Xeon).", "Our DFT code, r²SCAN DFPT Γ-point phonons, permittivity and Born charges with their ground state (5 atoms, 100 k-points, further k-points of its own for the field's response): 63 s on 4 vCPUs (Intel Xeon).", "pydefect, finite-size charge corrections, 15 runs: 1 to 3 s each on 4 vCPUs, summing to 31 s.", "Its runs, timed or not, include those on the perfect crystal, and the semilocal search for the defect's structures."]}}